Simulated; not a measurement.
{"formula": "ZrNiAg", "space_group": "P4/nmm", "property": "electric field gradients and quadrupole couplings", "method": {"name": "r²SCAN", "program": "our DFT code", "known_error": "In our tests on 74 crystals, 83 quadrupole couplings of various elements lay typically 10% from the measured ones, and within 25% four times in five, though small ones can be far off."}, "notes": ["The gradients are for atoms at rest. Vzz is the tensor's principal value of largest size. A coupling is the size of eQVzz/h, for the isotope's tabulated quadrupole moment Q (Stone, IAEA, INDC(NDS)-0833, 2021).", "The gradient at Ni is less sure than the known error says. In our repeats of gradients over 0.3 × 10²¹ V/m² that passed our other checks, our DFT code's and VASP's sizes differed by over a quarter at 17 of 48 sites of Ni and 12 of 44 of Ir, against 4% of all others."], "caution": "Some of these results are doubtful; see the notes after them.", "structure": {"origin_choice": 2, "cell": {"a": 3.415, "c": 8.535}, "sites": [["Zr", "2c", 0.25, 0.25, 0.2169], ["Ni", "2c", 0.25, 0.25, 0.9167], ["Ag", "2c", 0.25, 0.25, 0.5857]], "relaxed_in": "r²SCAN", "starting_structure": "a calculated one from the Alexandria database"}, "values": {"sites": {"Zr": {"Vzz_1e21_V_per_m2": 3.66, "asymmetry": 0.0, "isotope": "91Zr", "quadrupole_coupling_size_MHz": 15.6, "highest_NQR_line_MHz": 4.67}, "Ni": {"Vzz_1e21_V_per_m2": -1.08, "asymmetry": 0.0, "Vzz_axis": "along c (along its bonds to Ag and Zr)", "isotope": "61Ni", "quadrupole_coupling_size_MHz": 4.24, "highest_NQR_line_MHz": 2.12}, "Ag": {"Vzz_1e21_V_per_m2": -5.02, "asymmetry": 0.0}}}, "ground_state": {"method": "r²SCAN", "program": "our DFT code", "energy_above_hull_meV_per_atom": 63, "magnetic_order": "none"}, "notes_on_the_results": {"notes": ["By Löwdin's projections, Ni's d orbitals hold 8.83 electrons, and dxy + dx²−y² − (dxz + dyz)/2 − dz² is +0.03, with z along the axis of Vzz. These counts move charge from anions to cations, so they compare only between sites with like neighbours, and to about 0.03 electron. A positive imbalance makes Vzz more positive, but uneven p orbitals, which aren't counted, often outweigh it.", "At Zr and Ag, a coarser mesh of k-points may change the gradient by up to a quarter, or by 0.04 × 10²¹ V/m² where it is small."]}, "run_times": {"this_property": ["Our DFT code, r²SCAN single point with electric field gradients (6 atoms, 3,888 k-points): 8 s on 16 vCPUs (AMD EPYC).", "Our DFT code, r²SCAN single point with electric field gradients (6 atoms, 1,960 k-points): 23 s on 4 vCPUs (AMD EPYC).", "Our DFT code, r²SCAN single point (6 atoms, 800 k-points): 18 s on 4 vCPUs (AMD EPYC).", "Together these used 4.9 vCPU-minutes."]}}